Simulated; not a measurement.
{"formula": "Rb2Mn3Se4", "space_group": "Ibam", "property": "magnetocrystalline anisotropy and orbital moments", "method": {"name": "r²SCAN with spin–orbit coupling, in the projected form, by second variation, without the spins' canting", "program": "dft", "known_error": "On insulators with first-row d³ or high-spin d⁵ ions in our tests, it missed the measured anisotropy by up to 0.35 meV per magnetic atom. On eight of those in the DFT code, second variation missed by up to 0.13 meV, which was half of that crystal's measured value, and gave the wrong sign for one with a tiny anisotropy. r²SCAN has no unique form for spins that can tilt. On 60 random magnets with small cells, in the DFT code but with older PAW data and coarser k-meshes, the spin–orbit part in its multicollinear form, which we trust less, differed from the projected form's by a median of 21%, and had the other sign for 6."}, "notes": ["The anisotropy is for 0 K, and includes the dipolar energy. We haven't tested the orbital moments against measurements.", "The remaining notes are on the crystal's structure and ground state.", "Without a U, the gap in r²SCAN+rVV10 of a compound with moments on an open d shell can be several times too narrow.", "r²SCAN+rVV10 can choose the wrong magnetic order, or give one to a crystal that really has none."], "caution": "Some of these results are doubtful; see the notes after them.", "values": {"anisotropy_constant_MJ_per_m3": 0.2, "anisotropy_energy_meV_per_magnetic_atom": 0.1, "easy_axis": "c", "hard_axis": "b", "direction_is_clear_of_the_known_error": false, "orbital_moments_μB": {"spins along c": {"Mn1": 0.016, "Mn2": 0.017}, "spins along a": {"Mn1": 0.015, "Mn2": 0.016}}}, "structure": {"cell": {"a": 5.946, "b": 11.679, "c": 14.033}, "sites": [["Rb", "8j", 0.2346, 0.3782, 0], ["Mn", "4a", 0, 0, 0.25], ["Mn", "8g", 0, 0.2601, 0.25], ["Se", "16k", 0.2309, 0.1308, 0.1451]], "relaxed_in": "r²SCAN+rVV10", "starting_structure": "a calculated one from the Materials Project"}, "ground_state": {"method": "r²SCAN+rVV10", "program": "dft", "energy_above_hull_meV_per_atom": 0, "magnetic_order": "antiferromagnetic"}, "notes_on_the_results": {"notes": ["In the calculated order, spins are opposed in all of the Mn2–Mn2 pairs at 2.98 Å and in all of the Mn1–Mn2 pairs at 3.04 Å. An element's sites are numbered as they come in the structure. The real crystal's pattern can be another.", "Spin–orbit coupling is added to the collinear state by second variation. In r²SCAN the spin moments within atomic spheres are Mn1 ±4.20, Mn2 ±4.11 μB. Without spin–orbit coupling, and on a rough k-mesh, the gap is about 2.2 eV.", "The easiest direction comes out as c. Spins along a cost 0.100 meV per magnetic atom more, and along b, the hardest, 0.106. The barrier between the first two is K = 0.197 MJ/m³. In our tests on insulators semilocal functionals have missed by as much as this K, so which direction is easiest is in some doubt.", "In meV per magnetic atom, the energy along a less that along c is made of +0.062 from spin–orbit coupling in second variation and +0.038 from the dipolar fields between the atoms (without a sample's shape). Half the change in each element's spin–orbit energy is Rb +0.000, Mn +0.033, Se +0.028. That splits what two elements cause together equally between them, and would add up to the first part if second order were exact.", "Orbital moments are means over a site's atoms, projected on orthogonalised (Löwdin) atomic orbitals, in second variation, and positive where parallel to the atom's spin.", "The dipolar part is summed over the spin density of the run without spin–orbit coupling. It leaves out each atom's field on itself, taking an atom to be all the points that lie nearest to it. With touching spheres as the atoms, it would be +0.039 meV per magnetic atom, in place of +0.038.", "In its projected form, r²SCAN sees the spin density only along the direction that is being tested, so a tilt of the spins away from that direction has no exchange field. Symmetry lets the spins cant when they lie along some of these directions. The projected form leaves out the energy of that canting, which can exceed the whole anisotropy, and reverse its sign. Second variation in the multicollinear form, which includes canting but can also give an ion a false anisotropy, above all one of spin ½, would make the whole energy along a less that along c +0.100 meV per magnetic atom, in place of +0.100.", "The finest k-mesh has 192 points, with a smearing of 0.05 eV. The directions are compared by their free energies at that smearing. The PAW data and the cutoff, of 528 eV, are the defaults of the DFT code."]}, "run_times": {"this_property": ["r²SCAN single point (18 atoms, 24 k-points, spin-polarised): 23 s on 8 vCPUs (Intel Xeon).", "NumPy and SciPy, dipolar sum over the spin density: 16 s on 8 vCPUs (Intel Xeon).", "r²SCAN single point with force-theorem magnetic anisotropy, continued from the converged state, 3 runs (18 atoms, 24 k-points, spin-polarised): from 60 s to 3.7 min (192-point k-mesh for the non-self-consistent bands) on 8 vCPUs (Intel Xeon), summing to 7.8 min.", "Together these used 68 vCPU-minutes."]}}